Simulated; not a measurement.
{"formula": "Rh3Ir", "space_group": "P4/mmm", "property": "relaxed structure and formation energy", "method": {"name": "r²SCAN", "program": "dft", "known_error": "On alloys and other crystals with few anions or none in our tests, it missed measured formation enthalpies by 0.05 eV per atom and volumes by 1.5% on average. Its competing phases and elements may have used any of our builds. Put on one zero, their energies agreed within 0.13 meV per atom in nine of ten, but about one magnetic run in fifty ended in another state."}, "notes": ["A learned potential took the relaxation's first steps, and DFT finished it. No distortion of lower symmetry was looked for, except any that an order of spins or orbitals brings, so the crystal may be unstable against one.", "The values with spin–orbit coupling rest on a further run, with no atom moved. All the others leave it out.", "The hull is built from a list of measured and predicted phases of these elements, in the same method. Most of those were relaxed by a learned potential and then loosely by DFT, which in a few left the potential's cell as it was.", "In our tests the cohesive energies of 22 transition metals missed by 0.4 eV per atom on average, and a compound carries its elements' errors in proportion.", "The states at the Fermi level are averaged over about 0.1 eV.", "A label such as Rh1 counts that element's sites, in the structure's order.", "The formation energy is relative to fcc Rh and fcc Ir."], "values": {"formation_energy_eV_per_atom": -0.012, "energy_above_hull_meV_per_atom": 9, "cohesive_energy_eV_per_atom": 5.87, "band_gap_eV": 0.0, "states_at_fermi_level_per_eV_per_atom": 1.14, "unenhanced_sommerfeld_coefficient_mJ_per_K2_per_mol_of_atoms": 2.69, "density_g_per_cm3": 15.03, "volume_Å3_per_atom": 13.84, "magnetic_order": "none", "formation_energy_with_spin_orbit_eV_per_atom": -0.018, "band_gap_with_spin_orbit_eV": 0.0, "states_at_fermi_level_with_spin_orbit_per_eV_per_atom": 1.14, "dimensions_of_bonding": 3, "is_polar": false, "nearest_neighbours_Å": {"Rh–Ir": 2.69, "Rh–Rh": 2.69}, "neighbours": {"Rh1": "12 Rh (4 at 2.69 and 8 at 2.70 Å) [cuboctahedron]", "Rh2": "4 Ir at 2.69 Å and 8 Rh (4 at 2.69 and 4 at 2.70 Å) [cuboctahedron]", "Ir": "8 Rh at 2.69 Å and 4 Ir at 2.69 Å [cuboctahedron]"}, "lowest_mixture_of_other_formulas": [{"formula": "Rh4Ir", "space_group": "I4/m", "share_of_atoms": 0.625, "formation_energy_eV_per_atom": -0.018, "structure_is_from": "Alexandria"}, {"formula": "Rh2Ir", "space_group": "Immm", "share_of_atoms": 0.375, "formation_energy_eV_per_atom": -0.025, "structure_is_from": "Alexandria"}], "energy_above_that_mixture_meV_per_atom": 9}, "structure": {"cell": {"a": 2.695, "c": 7.623}, "sites": [["Rh", "1a", 0, 0, 0], ["Rh", "2h", 0.5, 0.5, 0.2512], ["Ir", "1b", 0, 0, 0.5]], "relaxed_in": "r²SCAN", "before_relaxation": {"source": "a calculated one from the Alexandria database", "space_group": "P4/mmm", "cell": {"a": 2.725, "c": 7.679}, "sites": [["Rh", "1a", 0, 0, 0], ["Rh", "2h", 0.5, 0.5, 0.2518], ["Ir", "1b", 0, 0, 0.5]]}}, "notes_on_the_results": {"notes": ["Another structure of this formula, one from the Materials Project in space group I4/mmm, lies 5 meV per atom below the crystal. That structure has a formation energy of −0.018 eV per atom and 13.8 Å³ per atom, and is listed with 4 atoms in its primitive cell. On its own mesh of k-points, that structure's gap is zero in r²SCAN.", "No lower state came from starting with parallel or opposed spins."]}, "run_times": {"relaxation_and_ground_state": ["The learned potential PET-MAD, first guess at the structure, which DFT may not use (4 atoms): 12 s on 4 vCPUs (AMD EPYC).", "r²SCAN single point, 18 runs: from 7 s (4 atoms, 144 k-points, spin-polarised) to 30 s (8 atoms, 294 k-points, spin-polarised, light settings) on 4 vCPUs (Intel Xeon), summing to 4.1 min.", "r²SCAN relaxation (4 atoms, 726 k-points, 5 steps): 11 s on 4 vCPUs (Intel Xeon).", "r²SCAN relaxation (4 atoms, 3,888 k-points, 4 steps): 8 s on 16 vCPUs (Intel Xeon).", "r²SCAN single point with band energies (4 atoms, 768 k-points, bands at 333 k-points): 12 s on 4 vCPUs (Intel Xeon).", "r²SCAN single point with density of states (4 atoms, 3,200 k-points): 21 s on 4 vCPUs (Intel Xeon).", "r²SCAN+SOC single point with density of states (4 atoms, 3,200 k-points): 33 s on 16 vCPUs (Intel Xeon).", "Together these used 31 vCPU-minutes."]}}